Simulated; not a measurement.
{"material": "amorphous W₅₆N₃₉Si₅", "nominal_atomic_percent": {"N": 39.0, "Si": 5.0, "W": 56.0}, "how_its_cells_were_made": "The learned potential PET-MAD-S 1.6 cooled 6 melts of about 100 atoms (starting temperature 3700 to 4200 K) at 82 to 93 K/ps, with its pressure corrected to DFT's, to 45% of their starting temperature, and then to 300 K in a few ps. VASP, in r²SCAN at one k-point, without spin, then relaxed each glass's atoms and volume at 0 K. Springs keep nitrogen atoms from pairing while a cell is hot, so a real melt might lose that nitrogen as gas. So fast a quench leaves more disorder than a real glass has, and the composition may really crystallise or unmix. A quench can leave far fewer Si–N bonds than a sputtered film has.", "cell": "Number 2 of 4. One cell's values scatter about the glass's.", "atoms_in_the_cell": {"N": 40, "Si": 5, "W": 57}, "structure": {"method": "A learned potential's quench, relaxed in r²SCAN by VASP.", "cubic_cell_side_angstrom": 11.001, "positions_angstrom": {"N": [[7.71, 0.74, 1.04], [6.9, 0.43, 8.37], [2.27, 6.33, 3.01], [4.51, 8.08, 1.66], [10.59, 10.0, 4.84], [10.35, 7.41, 9.46], [10.3, 7.05, 1.51], [5.58, 3.39, 2.93], [8.18, 9.23, 1.05], [7.85, 4.34, 2.08], [4.88, 1.48, 4.73], [0.1, 3.0, 7.92], [10.62, 1.47, 10.71], [8.32, 6.51, 3.5], [1.98, 7.71, 0.23], [9.62, 1.6, 2.28], [0.39, 10.9, 8.45], [4.3, 4.35, 5.37], [5.04, 6.86, 4.02], [3.44, 0.63, 1.66], [2.24, 3.51, 3.6], [1.97, 5.99, 6.48], [0.38, 3.61, 1.77], [10.65, 5.21, 4.46], [3.96, 7.89, 6.33], [8.4, 0.35, 5.61], [8.11, 2.33, 9.6], [3.23, 10.63, 10.09], [3.54, 8.17, 9.05], [0.84, 2.24, 5.37], [0.99, 8.4, 7.42], [1.89, 5.73, 9.0], [0.68, 10.38, 0.91], [9.13, 6.34, 7.34], [9.85, 9.67, 10.26], [2.78, 3.24, 0.62], [3.55, 5.41, 0.75], [2.15, 10.62, 6.49], [9.49, 4.59, 10.89], [5.83, 10.31, 10.29]], "Si": [[2.76, 10.61, 2.9], [7.69, 9.85, 8.14], [2.98, 2.18, 8.47], [6.12, 5.88, 0.41], [5.27, 3.09, 9.75]], "W": [[6.54, 8.03, 1.34], [6.03, 3.21, 4.88], [8.83, 4.43, 3.89], [3.19, 4.4, 9.92], [4.81, 8.99, 3.43], [4.81, 3.79, 1.22], [0.35, 8.3, 5.48], [1.03, 1.36, 7.26], [6.8, 2.4, 7.87], [9.57, 10.83, 0.91], [3.52, 1.6, 10.86], [7.49, 2.33, 2.34], [5.39, 6.09, 5.92], [6.46, 5.64, 3.13], [1.23, 0.27, 10.28], [0.17, 8.43, 0.23], [10.61, 3.78, 5.93], [4.53, 9.98, 0.83], [7.43, 3.91, 10.9], [2.74, 3.02, 5.5], [0.43, 9.64, 2.81], [8.95, 5.77, 9.3], [3.94, 7.24, 10.86], [10.28, 9.17, 8.31], [5.86, 5.56, 8.94], [8.38, 8.28, 10.15], [7.02, 7.98, 4.43], [5.05, 1.2, 2.77], [4.82, 0.3, 8.65], [1.71, 4.2, 7.63], [9.4, 6.65, 5.43], [3.8, 0.72, 6.34], [10.0, 2.83, 0.77], [8.59, 6.0, 1.26], [8.41, 2.35, 5.52], [7.04, 10.47, 2.46], [5.64, 8.61, 9.37], [9.05, 8.37, 2.72], [1.17, 0.31, 4.73], [2.94, 9.27, 5.08], [7.77, 4.76, 6.68], [2.4, 8.15, 2.08], [0.23, 6.47, 7.71], [9.4, 0.32, 3.79], [2.94, 6.73, 4.88], [2.14, 4.5, 2.08], [10.99, 2.61, 3.51], [6.47, 0.17, 4.98], [5.47, 9.19, 6.5], [9.25, 3.37, 8.43], [0.26, 6.62, 3.22], [7.32, 7.3, 7.54], [4.65, 3.87, 7.34], [8.76, 9.43, 5.91], [6.7, 1.1, 10.38], [2.28, 9.8, 8.4], [3.43, 6.58, 7.86]]}}, "density": {"method": "The volume that VASP's r²SCAN gave after the learned potential's quench.", "known_error": "Against 31 measured amorphous metals it was 3% high on average, and its root-mean-square error in a change was 9%.", "g_per_cm3": 13.9}, "resistivity": {"method": "Calculated by the Kubo–Greenwood formula, in r²SCAN without spin, by our plane-wave PAW DFT code, at 500 eV on a shifted 3×3×3 mesh. The formula's delta function is broadened to a half-width of 0.1 eV at 1/e of its height. The conductivity is averaged over the axes. The structure is VASP's relaxed one, with no thermal motion, so the temperature enters only by the Fermi function. Spin–orbit coupling, localisation beyond the cell, and a real sample's impurities, voids and surfaces are left out.", "known_error": "It narrowly missed our bar on 93 measured amorphous metals with under 40% of Mn, Fe and Co. It was about 10% low on average, and the root-mean-square error of the logarithm was 26% (32% among films), against 53% for one constant. By a split made afterwards, the 71 that are based on transition metals give 21% against 28%, with 83% of clearly different pairs in the right order, where our bar is 85%. All ten that measure over 300 µΩ cm came out at 0.4 to 0.7 of that. Only one of the 93 held nitrogen, and none was a boride or phosphide of an early transition metal.", "cautions": ["Some of these results are doubtful; see the notes after them."], "at_300_k_microohm_cm": 330.0, "at_other_broadenings_microohm_cm": {"0.05 eV": 368.0, "0.2 eV": 277.0, "0.4 eV": 241.0}, "notes_on_the_results": {"cautions": ["In this cell, the program found no broadening at which the conductivity is level at 300 K.", "The ten checked alloys that were calculated at over 200 µΩ cm came out at 0.5 to 1.4 of their measured values, and mostly too low."]}}, "density_of_states": {"method": "Our sums over the same levels, in r²SCAN without spin, by our plane-wave PAW DFT code, each broadened by exp(−x²/s²) with s = 0.15 eV, and counting both spins.", "known_error": "It wasn't checked against measurements. A measured Sommerfeld coefficient is larger than the bare one, by the electrons' coupling to vibrations and spins.", "at_the_fermi_level_per_ev_and_atom": 0.36}, "run_times": ["r²SCAN ground state and Kubo–Greenwood sums in our DFT code (102 atoms): 200 s on 16 vCPUs (AMD EPYC)."]}